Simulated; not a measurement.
{"formula": "Ca2MgIrO6", "space_group": "C2/m", "property": "band gap", "method": {"name": "HSE06, without phonons or spin–orbit coupling", "program": "dft", "known_error": "In our one test on a magnet of a 4d or 5d metal HSE06's gap was about 2 eV wider than the measured one, and in 44 magnetic insulators of 3d metals it missed by 0.7 eV on average."}, "notes": ["Whether the gap is direct is judged in the zone of the magnetic cell, which is twice as large as the crystal's primitive cell and folds its bands.", "Spin–orbit coupling, which is left out, may change this gap.", "The remaining notes are on the crystal's structure and ground state.", "The magnetic orders were compared without spin–orbit coupling, which is strong on Ir, and can change which is lowest.", "r²SCAN can choose the wrong magnetic order, or give one to a crystal that really has none."], "caution": "Some of these results are doubtful; see the notes after them.", "structure": {"cell": {"a": 9.408, "b": 5.45, "c": 5.49, "beta": 125.09}, "sites": [["Ca", "4i", 0.2491, 0, 0.7332], ["Mg", "2a", 0, 0, 0], ["Ir", "2d", 0, 0.5, 0.5], ["O", "4i", 0.2602, 0, 0.1656], ["O", "8j", 0.0523, 0.2546, 0.3112]], "relaxed_in": "r²SCAN", "starting_structure": "a calculated one from the Alexandria database"}, "values": {"band_gap_eV": 1.59, "gap_type": "indirect", "least_direct_gap_eV": 1.84, "band_gap_with_spin_orbit_eV": null}, "ground_state": {"method": "r²SCAN", "program": "dft", "energy_above_hull_meV_per_atom": 20, "band_gap_eV": 0.44, "band_gap_with_spin_orbit_eV": 0.36, "magnetic_order": "antiferromagnetic"}, "notes_on_the_results": {"notes": ["HSE06 can hold up moments and open a false gap in a compound of a 4d or 5d metal that is really a metal, as many ruthenates and molybdates are.", "HSE06 with spin–orbit coupling isn't set up here for magnets. The change that the coupling makes in r²SCAN would leave a gap of 1.51 eV, but what it does to this partly filled shell there needn't hold in HSE06.", "The remaining notes are on the crystal's structure and ground state.", "The crystal's relaxation began in space group R-3 with 10 atoms in the primitive cell, and didn't keep that symmetry.", "The crystal lies 20 meV per atom above another structure of this formula, one from Alexandria in space group P2_1/c."]}, "run_times": {"this_property": ["HSE06 single point with band energies (20 atoms, 32 k-points, bands at 2 k-points, spin-polarised): 65 s on 16 vCPUs (AMD EPYC)."]}}